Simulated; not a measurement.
{"material": "amorphous SiO₂/largely crystalline HfO₂ with an oxide layer of 50% Al and 50% Eu", "family": "dipole layers between amorphous silica and largely crystalline hafnia", "design": {"dopant": "Eu", "codopant": "Al", "share": 50}, "added_cations_1e14_per_cm2": {"Al": 3.63, "Eu": 3.63}, "method": "Learned potentials made this structure. NEP89 quenched the two films, and PET-MAD relaxed them, and then, with every mass set to 25 u, melted the middle of the stack at 5000 K, held it at 3200 K for 4.5 ps, cooled it to 1400 K in 9 ps and then to 100 K, and relaxed it. r²SCAN in VASP at 420 eV (PAW, Γ point, dipole correction) then relaxed it for up to 12 steps, towards 0.12 eV/Å. Atoms tagged 0 stayed where the potentials put them, and those tagged 2 moved as one body. A threshold shift is the vacuum step of a blank, which is the same stack with a layer of HfO₂, less this stack's. The learned potential is poor for open 4f shells, so it melted Y in place of Eu, and only the DFT relaxation tells the two apart. There Eu is trivalent, with its 4f electrons held in the core, so their levels are left out of the gap. Our DFT code has no PAW file of Eu, Gd or Yb with 4f in the core, so VASP calculated these cells. The undoped ones are our DFT code's.", "check_against_measurements": "This method missed its check: for six elements, differences between mean shifts were 0.32 V off, where 0.25 was allowed and predicting no change gives 0.44. That supports a large change's direction, and not its size. The other quantities are unchecked. Measured with Al alone, in other stacks: +40 mV for each 10¹⁴/cm² (Suarez-Segovia et al., IEEE Electron Device Letters), and +0.12 V for 0.56 nm of its oxide (Zheng et al., IEEE Transactions on Electron Devices, 2022). No measured shift was compared for Eu.", "limits": "There is no silicon channel, gate metal or fixed charge, and the layer was put at the interface by hand. The potentials have no explicit long-range electrostatics. PET-MAD's energies favour large dipoles more than r²SCAN's do, so it probably exaggerates differences between layers. The slab's free faces can set its gap. The melt's height is fixed by an assumed volume for each oxide, which the added thickness mostly repeats.", "note": "This is one small glass. Its step scatters from glass to glass by 0.6 to 1.2 V, depending on the layer, so only the mean of many is a prediction. A state's shares are of its weight inside VASP's PAW spheres, and another division would give other shares.", "zero_of_the_shifts": "The blank only adds HfO₂ to HfO₂, which should shift nothing, yet its vacuum step lies 0.26 ± 0.05 V from that of the stack with no layer, for an unknown cause. So the zero of these shifts is unsure by about that much, and those from the blank were mostly more negative than the measured ones. This layer's mean shift is negative from the blank and positive from the stack with no layer, so the calculation doesn't show which way it moves a threshold.", "threshold_shift_of_all_cells_V": {"mean": -0.202, "standard_error": 0.072, "cells": 128, "mean_from_the_stack_with_no_layer": 0.062}, "r2SCAN": {"vacuum_step_hafnia_less_silica_eV": -0.329, "slab_gap_eV": 4.355, "highest_filled_state_shares": {"O": 0.93, "Si": 0.0, "Hf": 0.07, "Al": 0.0, "Eu": 0.01}, "lowest_empty_state_shares": {"O": 0.26, "Si": 0.06, "Hf": 0.59, "Al": 0.01, "Eu": 0.08}, "threshold_shift_V": -0.445, "largest_force_left_eV_per_angstrom": 0.087, "dopants": {"Al": {"effective_coordination_number": 3.96, "oxygen_bond_angstrom": 1.777, "share_of_its_oxygens_on_Si": 0.38, "share_of_its_oxygens_on_Hf": 0.62}, "Eu": {"effective_coordination_number": 5.48, "oxygen_bond_angstrom": 2.329, "share_of_its_oxygens_on_Si": 0.4, "share_of_its_oxygens_on_Hf": 0.8}}, "Si_O_Si_bridges": 42, "oxygens_on_one_Si": 12, "O_O_bonds": 0}, "structure_from_the_learned_potentials": {"cell_angstrom": [10.5, 10.5, 29.0], "elements": "O O O O O O Si O O O O Si O Si O O O O O O Si Si O O O Si O O Si Si O O Si O O O Si Si O O O Si O Si O Si O O O O O Si Si Si O O Si Si O Si O Si O Si O O O Si O O O Si O O O Hf O O O Hf Hf Hf O O O Hf Hf O O O O O O O O O O O Hf O O Hf O Hf O Hf O O Hf Hf O O Hf O O Hf Hf Hf O O O O O Hf Hf Hf O O O O O O Hf O O O Hf Hf O O Hf Hf O O Al O Eu Eu O O O O Al Al Eu O O O Al O O O Eu O", "tags": "10001101011011010100010001101011110100110100101110011000110110110010001012112222121121221212222111111221211221212112211222212111121221121112221211111111111111111111", "positions_angstrom": [[8.298, 6.076, 17.28], [0.661, 9.747, 8.274], [6.392, 0.08, 6.009], [7.056, 6.276, 7.899], [0.391, 2.922, 11.776], [6.643, 4.675, 9.999], [3.548, 4.322, 8.521], [1.085, 0.455, 12.766], [1.014, 5.761, 5.651], [2.092, 8.937, 10.461], [9.206, 0.916, 11.878], [2.032, 4.522, 5.95], [3.466, 7.117, 11.511], [6.396, 9.427, 10.067], [0.21, 8.219, 6.156], [8.614, 2.053, 9.552], [8.786, 9.761, 6.999], [3.587, 5.298, 9.78], [6.623, 9.384, 8.424], [3.448, 2.837, 9.168], [7.683, 5.137, 8.83], [3.479, 8.709, 11.319], [4.848, 4.446, 7.552], [6.923, 8.059, 6.074], [3.56, 4.6, 5.298], [10.309, 6.418, 9.656], [3.697, 5.658, 14.553], [0.083, 6.417, 8.063], [1.615, 10.135, 9.499], [8.781, 2.547, 8.024], [7.206, 8.144, 10.667], [1.904, 3.567, 14.406], [2.49, 0.052, 13.612], [3.201, 9.365, 12.78], [0.452, 0.403, 5.896], [2.51, 4.923, 12.32], [10.4, 6.648, 6.453], [6.131, 1.59, 6.577], [1.156, 5.947, 10.389], [0.882, 5.885, 14.198], [1.228, 3.154, 5.501], [2.31, 5.093, 13.938], [7.602, 1.926, 7.136], [0.953, 1.858, 6.462], [9.77, 7.663, 10.58], [5.069, 4.354, 5.945], [8.972, 5.529, 9.75], [4.848, 9.234, 10.589], [7.574, 3.018, 11.774], [2.431, 1.623, 7.072], [10.278, 2.245, 7.516], [0.311, 1.366, 11.625], [7.992, 1.603, 10.975], [3.51, 1.493, 8.264], [5.62, 2.829, 5.625], [5.017, 1.381, 7.73], [8.425, 7.447, 11.508], [6.988, 4.606, 11.615], [8.871, 6.285, 5.966], [2.654, 5.818, 10.994], [0.802, 0.816, 10.212], [7.275, 6.494, 6.308], [8.078, 5.846, 12.015], [6.965, 6.653, 16.548], [2.263, 4.556, 7.562], [8.531, 4.134, 7.892], [6.916, 0.397, 10.68], [10.399, 9.663, 6.829], [6.222, 5.468, 5.553], [3.064, 0.186, 9.073], [1.796, 10.46, 15.09], [7.186, 9.444, 6.888], [1.717, 8.2, 18.854], [4.027, 10.284, 23.689], [6.506, 9.697, 19.124], [8.144, 0.12, 18.23], [9.264, 2.637, 21.688], [7.523, 7.844, 23.644], [7.529, 10.287, 23.692], [5.774, 3.885, 23.272], [1.912, 2.312, 19.082], [7.526, 1.226, 22.167], [9.686, 4.457, 15.655], [3.972, 1.578, 19.959], [4.025, 2.591, 23.639], [9.872, 6.562, 15.705], [4.029, 6.471, 22.166], [9.276, 0.107, 21.878], [9.654, 0.56, 16.75], [4.024, 5.034, 23.697], [9.393, 9.115, 18.463], [2.27, 2.631, 21.687], [0.53, 5.031, 23.702], [9.271, 7.885, 21.686], [5.778, 0.108, 21.875], [7.406, 6.838, 20.052], [6.648, 0.094, 16.857], [0.339, 6.91, 17.284], [8.743, 3.09, 19.698], [8.028, 1.266, 19.918], [5.772, 2.1, 18.356], [5.779, 9.136, 23.264], [5.772, 2.634, 21.684], [5.77, 7.834, 19.523], [7.524, 5.036, 23.701], [5.16, 3.514, 19.65], [2.534, 0.32, 18.267], [0.52, 2.589, 23.642], [9.273, 3.886, 23.276], [4.817, 0.31, 18.352], [5.778, 5.355, 21.882], [8.222, 2.737, 17.654], [7.526, 6.474, 22.172], [4.123, 6.554, 19.996], [7.293, 10.142, 14.231], [2.28, 9.133, 23.264], [0.53, 6.468, 22.169], [9.991, 2.672, 16.592], [0.064, 3.275, 18.807], [2.286, 7.88, 21.68], [7.519, 2.593, 23.644], [4.033, 7.842, 23.637], [9.278, 5.359, 21.889], [2.26, 9.692, 19.919], [4.026, 1.222, 22.164], [2.397, 6.127, 19.031], [0.594, 6.104, 20.052], [5.609, 4.514, 17.821], [0.838, 0.899, 20.081], [0.535, 7.839, 23.636], [4.259, 0.663, 16.384], [2.278, 5.353, 21.879], [9.277, 9.138, 23.269], [1.491, 2.362, 17.019], [10.265, 8.552, 15.25], [0.528, 10.28, 23.695], [5.908, 0.788, 15.175], [2.863, 2.079, 15.563], [7.116, 4.065, 19.918], [2.274, 0.105, 21.876], [0.525, 1.221, 22.169], [2.276, 3.885, 23.272], [4.164, 9.309, 19.664], [5.779, 7.884, 21.68], [4.408, 5.081, 16.499], [4.111, 3.402, 16.074], [0.734, 9.275, 17.037], [10.242, 3.882, 13.558], [3.103, 4.027, 19.292], [3.129, 5.973, 17.258], [6.636, 2.521, 15.462], [7.82, 7.459, 15.373], [6.541, 3.149, 17.1], [7.234, 8.386, 13.964], [9.385, 7.058, 19.118], [5.795, 4.847, 12.643], [8.628, 8.273, 12.875], [9.949, 2.058, 14.64], [5.324, 6.02, 13.874], [5.951, 5.701, 15.607], [6.002, 7.462, 17.539], [3.681, 1.157, 13.846], [9.646, 10.413, 14.299], [5.766, 7.642, 13.532]]}, "structure_after_r2SCAN": {"cell_angstrom": [10.5, 10.5, 29.0], "elements": "O O O O O O Si O O O O Si O Si O O O O O O Si Si O O O Si O O Si Si O O Si O O O Si Si O O O Si O Si O Si O O O O O Si Si Si O O Si Si O Si O Si O Si O O O Si O O O Si O O O Hf O O O Hf Hf Hf O O O Hf Hf O O O O O O O O O O O Hf O O Hf O Hf O Hf O O Hf Hf O O Hf O O Hf Hf Hf O O O O O Hf Hf Hf O O O O O O Hf O O O Hf Hf O O Hf Hf O O Al O Eu Eu O O O O Al Al Eu O O O Al O O O Eu O", "tags": "10001101011011010100010001101011110100110100101110011000110110110010001012112222121121221212222111111221211221212112211222212111121221121112221211111111111111111111", "positions_angstrom": [[8.266, 6.185, 17.152], [0.661, 9.747, 8.274], [6.392, 0.08, 6.009], [7.056, 6.276, 7.899], [0.358, 3.004, 11.666], [6.636, 4.671, 9.987], [3.548, 4.322, 8.521], [1.142, 0.583, 12.703], [1.014, 5.761, 5.651], [2.076, 8.947, 10.457], [9.23, 0.949, 11.845], [2.032, 4.522, 5.95], [3.442, 7.131, 11.506], [6.388, 9.409, 10.06], [0.21, 8.219, 6.156], [8.591, 2.049, 9.541], [8.786, 9.761, 6.999], [3.589, 5.326, 9.755], [6.623, 9.384, 8.424], [3.448, 2.837, 9.168], [7.683, 5.137, 8.83], [3.473, 8.722, 11.309], [4.848, 4.446, 7.552], [6.923, 8.059, 6.074], [3.56, 4.6, 5.298], [10.305, 6.417, 9.655], [3.616, 5.75, 14.473], [0.083, 6.417, 8.063], [1.609, 10.147, 9.498], [8.781, 2.547, 8.024], [7.179, 8.094, 10.612], [1.821, 3.634, 14.365], [2.516, 0.14, 13.552], [3.212, 9.428, 12.743], [0.452, 0.403, 5.896], [2.504, 4.904, 12.273], [10.4, 6.648, 6.453], [6.131, 1.59, 6.577], [1.154, 5.95, 10.371], [0.82, 5.967, 14.076], [1.228, 3.154, 5.501], [2.239, 5.145, 13.878], [7.602, 1.926, 7.136], [0.953, 1.858, 6.462], [9.752, 7.653, 10.579], [5.069, 4.354, 5.945], [8.972, 5.519, 9.752], [4.837, 9.227, 10.556], [7.559, 3.014, 11.762], [2.431, 1.623, 7.072], [10.278, 2.245, 7.516], [0.327, 1.444, 11.571], [7.984, 1.595, 10.965], [3.51, 1.493, 8.264], [5.62, 2.829, 5.625], [5.017, 1.381, 7.73], [8.392, 7.439, 11.49], [6.954, 4.598, 11.607], [8.871, 6.285, 5.966], [2.65, 5.826, 10.975], [0.795, 0.854, 10.162], [7.275, 6.494, 6.308], [8.078, 5.823, 12.011], [6.917, 6.766, 16.455], [2.263, 4.556, 7.562], [8.531, 4.134, 7.892], [6.927, 0.366, 10.687], [10.399, 9.663, 6.829], [6.222, 5.468, 5.553], [3.064, 0.186, 9.073], [1.831, 10.541, 15.024], [7.186, 9.444, 6.888], [1.746, 8.223, 18.793], [4.065, 10.331, 23.588], [6.53, 9.767, 19.01], [8.134, 0.211, 18.124], [9.302, 2.684, 21.587], [7.562, 7.891, 23.543], [7.568, 10.334, 23.591], [5.813, 3.932, 23.171], [1.942, 2.342, 18.998], [7.564, 1.274, 22.066], [9.704, 4.543, 15.624], [4.03, 1.639, 19.873], [4.063, 2.638, 23.538], [9.828, 6.657, 15.623], [4.068, 6.518, 22.065], [9.315, 0.154, 21.777], [9.615, 0.65, 16.615], [4.062, 5.081, 23.596], [9.396, 9.239, 18.362], [2.308, 2.678, 21.586], [0.568, 5.078, 23.6], [9.31, 7.932, 21.585], [5.817, 0.155, 21.774], [7.4, 6.896, 19.97], [6.639, 0.163, 16.738], [0.319, 6.996, 17.165], [8.792, 3.144, 19.613], [8.076, 1.324, 19.823], [5.826, 2.145, 18.274], [5.817, 9.183, 23.163], [5.81, 2.682, 21.583], [5.788, 7.917, 19.45], [7.563, 5.083, 23.6], [5.203, 3.547, 19.569], [2.584, 0.365, 18.221], [0.558, 2.636, 23.541], [9.312, 3.933, 23.175], [4.836, 0.381, 18.266], [5.816, 5.402, 21.781], [8.277, 2.802, 17.58], [7.565, 6.521, 22.071], [4.168, 6.606, 19.92], [7.158, 10.231, 14.084], [2.318, 9.18, 23.163], [0.568, 6.515, 22.068], [10.023, 2.743, 16.488], [0.119, 3.318, 18.74], [2.324, 7.927, 21.579], [7.557, 2.64, 23.543], [4.072, 7.889, 23.536], [9.316, 5.406, 21.788], [2.295, 9.714, 19.845], [4.064, 1.269, 22.063], [2.446, 6.142, 19.001], [0.64, 6.132, 19.98], [5.62, 4.55, 17.742], [0.882, 0.939, 19.997], [0.573, 7.886, 23.535], [4.248, 0.809, 16.332], [2.316, 5.4, 21.778], [9.316, 9.185, 23.168], [1.499, 2.359, 16.937], [10.258, 8.605, 15.139], [0.566, 10.327, 23.594], [5.857, 0.908, 15.104], [2.843, 2.192, 15.465], [7.153, 4.097, 19.822], [2.313, 0.152, 21.774], [0.564, 1.268, 22.068], [2.314, 3.932, 23.171], [4.196, 9.368, 19.587], [5.817, 7.931, 21.579], [4.412, 5.144, 16.465], [4.079, 3.512, 15.948], [0.787, 9.366, 16.94], [10.055, 4.028, 13.418], [3.14, 4.056, 19.206], [3.128, 6.029, 17.215], [6.634, 2.618, 15.4], [7.736, 7.612, 15.292], [6.603, 3.215, 17.048], [7.118, 8.472, 13.867], [9.408, 7.148, 19.051], [5.759, 4.856, 12.622], [8.548, 8.307, 12.828], [9.904, 2.171, 14.541], [5.239, 6.067, 13.808], [5.897, 5.805, 15.526], [5.95, 7.537, 17.472], [3.715, 1.244, 13.778], [9.539, 10.488, 14.237], [5.7, 7.667, 13.394]]}, "run_times": ["melt and quench of 2 cells with the learned potential PET-MAD, 64 runs (164 atoms): 2,429 to 6,359 s each on 4 vCPUs (AMD EPYC, Intel Xeon).", "r²SCAN relaxation in VASP, 128 runs (164 atoms): 1,006 to 4,947 s each on 16 vCPUs (AMD EPYC, Intel Xeon).", "HSE06 single point in VASP, 4 runs (164 atoms): 1,212 to 1,855 s each on 16 vCPUs (AMD EPYC)."]}